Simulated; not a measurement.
{"formula": "CdZnO2", "space_group": "P-4m2", "property": "Seebeck coefficient against doping and temperature", "of": {"carriers": "holes"}, "method": {"name": "Boltzmann equation at a constant relaxation time, on r²SCAN's bands with spin–orbit coupling", "program": "The DFT code and BoltzTraP2 26.3.1", "known_error": "In our tests on 18 doped crystals with gaps under 1 eV in r²SCAN, it missed 76 measured coefficients by 24 μV/K in the median, and nine in ten by under 100."}, "notes": ["BoltzTraP2 interpolated the bands from 179 k-points that symmetry leaves distinct, and misses further points near the edges by about 1 meV.", "The undoped values hang on the gap, and the coefficient above all on the assumption that electrons and holes have the same relaxation time. At 300 K they hold only for a perfect crystal, since a real one's defects can outnumber so few carriers.", "Each mass is that of one parabolic band with as many holes and the same conductivity or Seebeck coefficient. Those are of the holes alone, and count the undoped crystal's own among them.", "The values without an axis are for grains of all orientations side by side.", "While one sign of carrier conducts, the coefficient depends on how the relaxation time changes with energy, and not on its length. The second set of values has scattering in proportion to the density of states, which in doped crystals missed measurements by more, nearly always falling short, and sometimes had the wrong sign.", "Doping only moves the Fermi level in the static crystal's bands, which is crude at 10²¹ per cm³. Phonon drag and polarons are left out, and whether the crystal can be so doped or so heated isn't calculated.", "The remaining notes are on the crystal's structure and ground state.", "The gap of an oxide of Zn, Cd, In or tetravalent Sn in r²SCAN is often half the real one."], "caution": "Some of these results are doubtful; see the notes after them.", "structure": {"cell": {"a": 3.363, "c": 4.9}, "sites": [["Cd", "1a", 0, 0, 0], ["Zn", "1c", 0.5, 0.5, 0.5], ["O", "2g", 0, 0.5, 0.2851]], "relaxed_in": "r²SCAN", "starting_structure": "a calculated one from the Alexandria database"}, "values": {"net_doping_per_cm3": [1e+18, 1e+19, 1e+20, 1e+21], "seebeck_coefficient_microvolt_per_K": {"300 K": [613, 418, 231, 95], "600 K": [-156, 443, 342, 174], "900 K": [-151, -31, 376, 228]}, "seebeck_coefficient_with_scattering_by_density_of_states_microvolt_per_K": {"300 K": [394, 304, 146, 36], "600 K": [-286, -380, 143, 97], "900 K": [-158, -205, -276, 102]}, "seebeck_coefficient_by_axis_microvolt_per_K": {"a": {"300 K": [607, 411, 224, 90], "600 K": [-166, 432, 336, 172], "900 K": [-155, -43, 373, 230]}, "c": {"300 K": [629, 433, 246, 103], "600 K": [-134, 465, 354, 178], "900 K": [-143, -6, 383, 226]}}, "conductivity_over_relaxation_time_1e18_per_ohm_m_s": {"300 K": [0.019, 0.19, 1.8, 16], "600 K": [0.13, 0.18, 1.6, 15], "900 K": [0.94, 0.65, 1.6, 14]}, "conductivity_over_relaxation_time_by_axis_1e18_per_ohm_m_s": {"a": {"300 K": [0.02, 0.19, 1.9, 15], "600 K": [0.13, 0.18, 1.6, 14], "900 K": [0.97, 0.67, 1.5, 14]}, "c": {"300 K": [0.017, 0.17, 1.7, 17], "600 K": [0.12, 0.18, 1.7, 16], "900 K": [0.88, 0.63, 1.7, 16]}}, "undoped_seebeck_coefficient_microvolt_per_K": {"300 K": -497, "600 K": -237, "900 K": -158}, "undoped_seebeck_coefficient_with_scattering_by_density_of_states_microvolt_per_K": {"300 K": -547, "600 K": -244, "900 K": -153}, "undoped_seebeck_coefficient_by_axis_microvolt_per_K": {"a": {"300 K": -498, "600 K": -241, "900 K": -161}, "c": {"300 K": -494, "600 K": -230, "900 K": -152}}, "undoped_conductivity_over_relaxation_time_1e18_per_ohm_m_s": {"300 K": 0.0021, "600 K": 0.19, "900 K": 1.0}, "undoped_conductivity_over_relaxation_time_by_axis_1e18_per_ohm_m_s": {"a": {"300 K": 0.0022, "600 K": 0.2, "900 K": 1.0}, "c": {"300 K": 0.0018, "600 K": 0.17, "900 K": 0.93}}, "undoped_carriers_of_each_sign_per_cm3": {"300 K": 7500000000000000.0, "600 K": 8.5e+17, "900 K": 5.5e+18}, "fermi_level_below_the_valence_band_top_eV": {"300 K": [-0.11, -0.05, 0.02, 0.13], "600 K": [-0.27, -0.17, -0.05, 0.1], "900 K": [-0.36, -0.3, -0.14, 0.06]}, "conductivity_mass_in_electron_masses": {"300 K": [1.5, 1.5, 1.5, 1.8], "600 K": [1.7, 1.7, 1.7, 1.9], "900 K": [1.9, 1.9, 1.9, 2.0]}, "seebeck_mass_in_electron_masses": {"300 K": [2.6, 2.6, 2.7, 3.4], "600 K": [3.3, 3.3, 3.3, 3.8], "900 K": [3.8, 3.8, 3.8, 4.1]}, "highest_power_factor_over_relaxation_time_1e10_W_per_m_K2_s": {"300 K": 14, "600 K": 45, "900 K": 75}, "doping_at_that_power_factor_per_cm3": {"300 K": 1e+21, "600 K": 1e+21, "900 K": 1e+21}, "seebeck_coefficient_at_that_power_factor_microvolt_per_K": {"300 K": 95, "600 K": 174, "900 K": 228}, "with_a_coefficient_of_at_least_100_microvolt_per_K": {"highest_power_factor_over_relaxation_time_1e10_W_per_m_K2_s": {"300 K": 14}, "doping_at_that_power_factor_per_cm3": {"300 K": 9e+20}, "seebeck_coefficient_at_that_power_factor_microvolt_per_K": {"300 K": 100}}, "gap_of_these_bands_eV": 0.35}, "ground_state": {"method": "r²SCAN", "program": "dft", "energy_above_hull_meV_per_atom": 74, "magnetic_order": "none"}, "notes_on_the_results": {"notes": ["The undoped crystal's own electrons and holes change the coefficient by 10 μV/K or more up to 10¹⁹ per cm³ at 600 K and up to 10²⁰ at 900 K, and the second set's often at heavier doping and lower temperature too. Those values, of which some even have their sign reversed, hang on the gap, and on giving electrons and holes the same relaxation time. r²SCAN usually makes a gap too narrow. HSE06 gives these bands a gap of 1.44 eV.", "The bands have a gap of 0.35 eV, against a gap of 0.37 eV without spin–orbit coupling.", "Within 0.3 eV of their top, the valence bands have maxima at Γ (one valley), at Γ (one valley, 0.03 eV lower) and at Γ (one valley, 0.17 eV lower).", "The highest power factor is sought among the dopings of 10¹⁷ to 10²¹ per cm³ that give the coefficient the carriers' own sign, and leave the Fermi level within 0.5 eV of the gap. At 300, 600 and 900 K it is still rising at one of those limits. At 300 K its coefficient is under 100 μV/K in size, so the carriers' own conduction of heat would leave a poor thermoelectric.", "The remaining notes are on the crystal's structure and ground state.", "Another structure of this formula, one from Alexandria in space group Pna2_1, lies 33 meV per atom below the crystal."]}, "run_times": {"this_property": ["r²SCAN+SOC single point with band energies, 4 runs (4 atoms, 288 k-points): from 11 s (bands at 21 k-points) to 17 s (bands at 95 k-points) on 4 vCPUs (AMD EPYC), summing to 54 s.", "BoltzTraP2, band interpolation and Boltzmann transport (4 atoms, 10 bands, 179 irreducible k-points): 19 s on 4 vCPUs (AMD EPYC).", "BoltzTraP2, band interpolation and search for valleys (4 atoms, 10 bands, 179 irreducible k-points): 18 s on 4 vCPUs (AMD EPYC).", "Together these used 6.1 vCPU-minutes."]}}